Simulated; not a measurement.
{"formula": "Ca2Co", "space_group": "I4/mmm", "property": "orbital make-up of the electronic states", "method": {"name": "r²SCAN, with Löwdin's projections of the states", "program": "our DFT code", "known_error": "In our tests on 61 crystals, our DFT code and VASP agreed within 0.05 eV on a centre and 1 point on a share nine times in ten, but another choice of orbitals often changes a share by 10 to 60% of itself, and typically moves a centre by 0.1 eV, or by 0.3 for an early metal's d and 0.7 for a metal's p."}, "notes": ["Our DFT code projects the states on free atoms' orbitals, made orthogonal by Löwdin's method, and our own script averages over energy, so counts and shares are approximate.", "A shell's centre is the mean energy of the middle 80% of its filled states, over all its element's atoms, and its marks are the means around their 10% and 90% points. Its count includes its share of the bonds, so a formally empty shell has one too.", "Energies are from the Fermi level, and states are counted down to −12 eV. A shell may have gaps between its marks, so its centre is a mean and needn't be a level. Weight in a distant band can pull a mark far out, and the centre too.", "Densities of states are of both spins, and are converged to about 5%, except beside narrow peaks and in dips. Those at the Fermi level are averaged over about 0.1 eV, so beside a steep edge they take in its tail.", "The rest of the states lies in shells that aren't named, such as most elements' outer s, or in no orbital, as between the atoms. Most metals' empty p shells aren't projected on, so their neighbours' counts and shares take in part of that weight.", "The empty d shell of Ca is projected on for the shares, and not for the counts.", "The d shell of Ca is wide enough to take in part of the neighbours' states, so its weight at the Fermi level can be too high.", "The remaining notes are on the crystal's structure and ground state.", "r²SCAN puts the magnetic metals Cr, Fe and Co too low in energy beside many of their compounds, so one that has been made can seem unstable, most of all where that element is among its competing phases.", "r²SCAN can give a metal moments that are too large, or that the real one lacks, and can choose the wrong order."], "caution": "Some of these results are doubtful; see the notes after them.", "structure": {"cell": {"a": 3.624, "c": 12.796}, "sites": [["Ca", "4e", 0, 0, 0.372], ["Co", "2a", 0, 0, 0]], "relaxed_in": "r²SCAN", "starting_structure": "a guess, made by putting other elements into a structure that a learned potential had relaxed, and scaling its cell"}, "values": {"filled_shells": {"Co 3d": {"electrons_per_atom": 8.0, "centre_eV": -1.33, "lower_mark_eV": -2.5, "upper_mark_eV": -0.4}}, "states_at_the_fermi_level_per_eV_per_atom": 0.66, "mean_states_per_eV_per_atom_in_ranges_from_the_fermi_level": {"−1.5 to 0 eV": 1.64, "−0.3 to 0 eV": 1.58, "0 to 0.3 eV": 0.19, "0 to 1.5 eV": 0.55}, "shares_at_the_fermi_level_percent": {"Ca 3d": 56, "Co 3d": 25, "the rest": 19}, "states_at_the_fermi_level_per_eV_per_atom_of_its_element": {"Ca 3d": 0.55, "Co 3d": 0.49}}, "ground_state": {"method": "r²SCAN", "program": "our DFT code", "energy_above_hull_meV_per_atom": 260, "magnetic_order": "antiferromagnetic"}, "notes_on_the_results": {"notes": ["Averaged over about 0.1 eV, the curve that gives the ranges' means has 1.069 at its own Fermi level, so the figures at the Fermi level depend much on how the states are smeared and sampled.", "Within 1.5 eV of the Fermi level the density of states, per eV and atom and averaged over about 0.1 eV, is highest (2.79) at −1.45 eV. It stays above half of that from −1.73 to −1.27 eV, which reaches beyond those 1.5 eV. Within 1.5 eV of the Fermi level it is lowest (0.12) at +0.25 eV.", "The remaining notes are on the crystal's structure and ground state.", "Another structure of this formula, one from OQMD in space group C2/m, lies 155 meV per atom below the crystal."]}, "run_times": {"this_property": ["Our DFT code, r²SCAN single point with density of states, 2 runs (6 atoms, 300 k-points, 1,944-point k-mesh for the density of states, spin-polarised): 18 to 37 s each on 16 vCPUs.", "Of these, the runs added for the analysis of the shells (methods run: r²SCAN) used 4.8 vCPU-minutes.", "Of these, the runs added for the analysis of the Fermi level (methods run: r²SCAN) used 9.9 vCPU-minutes.", "A calculation may also rest on runs that weren't added for it."]}}